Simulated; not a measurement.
{"formula": "K2AgAs3Se6", "space_group": "P2_1/c", "property": "point defect", "of": {"defect": "K on Ag's site"}, "method": {"name": "r²SCAN+rVV10 supercell at one k-point, searched from several starting structures in PBEsol, corrected for its size, and set against HSE06's band edges", "program": "VASP 6.6.1, with our DFT code for the band edges and the permittivity, and pydefect 0.10.1 for the correction"}, "notes": ["Charges from +2 to −2 were calculated, in a supercell of 96 atoms whose images lie 14.7 Å apart. There, at one mean-value k-point, away from Γ, VASP relaxed 15 defect structures with PBEsol, and then, with r²SCAN+rVV10, the best at each charge that the defect held. A relaxation stops, often at its first step in the second functional, once it is predicted to gain under 4 meV more in the first or 8 meV in the second, and that gain is counted. One that runs out of steps may have up to 50 meV left. The size correction (after Kumagai and Oba) uses a static permittivity of 8.9 to 11.8 by axis.", "An electron that might trap itself beside it wasn't sought. Only the nearest neighbours are listed, so longer bonds may be left out.", "The remaining notes are on the crystal's structure and ground state.", "r²SCAN+rVV10 puts Cu's and Ag's filled d levels too high, so such a compound's gap is typically 0.6 to 1.1 eV too narrow, and can close."], "caution": "Some of these results are doubtful; see the notes after them.", "values": {"stable_charges": null, "transition_levels": null, "formation_energy_with_fermi_level_at_valence_band_top_eV": null, "formation_energy_with_fermi_level_in_mid_gap_eV": null}, "structure": {"cell": {"a": 12.598, "b": 7.504, "c": 17.93, "beta": 127.96}, "sites": [["K", "4e", 0.0846, 0.1175, 0.2399], ["K", "4e", 0.2813, 0.6331, 0.6133], ["Ag", "4e", 0.0266, 0.0097, 0.4269], ["As", "4e", 0.2816, 0.0919, 0.6575], ["As", "4e", 0.3341, 0.558, 0.3699], ["As", "4e", 0.3863, 0.169, 0.5066], ["Se", "4e", 0.0889, 0.2234, 0.056], ["Se", "4e", 0.1527, 0.6924, 0.229], ["Se", "4e", 0.2158, 0.0943, 0.9196], ["Se", "4e", 0.2522, 0.5844, 0.959], ["Se", "4e", 0.3839, 0.2098, 0.8142], ["Se", "4e", 0.4582, 0.2426, 0.6644]], "relaxed_in": "r²SCAN+rVV10", "starting_structure": "a measured one from the Crystallography Open Database"}, "ground_state": {"method": "r²SCAN+rVV10", "program": "our DFT code", "energy_above_hull_meV_per_atom": 0, "magnetic_order": "none"}, "notes_on_the_results": {"notes": ["The band edges are HSE06's, by our DFT code, 2.1 eV apart. Aligned by the mean electrostatic potential, HSE06's valence-band top lies 0.30 eV below r²SCAN+rVV10's, and its conduction-band bottom 0.27 eV above r²SCAN+rVV10's, whose gap is 1.57 eV with the supercell's settings. Unless it is said below, a deep level stays put while those edges move, so its depth changes by that edge's shift.", "The defect's levels aren't settled, since the search for a trapped hole found only one that has at most a quarter of its orbital on any one atom, and whose depth this method can't give.", "What follows is what came out all the same, and none of it is settled. The states that are counted give no level in the gap.", "At a charge of 0, it has 5 Se at 3.00 to 3.36 Å, 2 As at 3.46 to 3.66 Å and 1 Ag at 3.47 Å, where Ag had 4 Se at 2.63 to 2.78 Å, 1 Ag at 3.08 Å and 2 As at 3.28 to 3.38 Å, and lies 0.5 Å off the site.", "Formation energy, not settled: 0.95 eV with the Fermi level in mid-gap (0.95 eV at the valence-band top and 0.95 eV at the conduction-band bottom), under the conditions of growth that favour the defect most, with chemical potentials, counted from the elements at 0 K, of −2.20 eV for K and −0.04 eV for Ag, in equilibrium with solid KAsSe₂ from the Materials Project. Under the conditions that favour it least, it costs 0.20 eV more.", "These further numbers aren't settled. At a charge of +1 the search for a trapped hole found one that is bound by 0.15 eV, but only 15% of it lies on its leading atom. The distortion that traps the hole costs 0.17 eV, so that its light would peak at 1.82 eV."], "on_the_method": {"known_error": "This sort of defect wasn't checked systematically, but donors' levels deeper than 0.1 eV were 0.4 eV from measured ones on average, and anion vacancies' 0.6 eV; formation energies were 0.5 eV off for Schottky and Frenkel pairs, nearly all in halides, and a like calculation of neutral oxygen vacancies was 0.8 eV off."}}, "run_times": {"this_property": ["Our DFT code, r²SCAN single point, 2 runs (48 atoms): 25 s (12 k-points) and 40 s (32 k-points) on 16 vCPUs (Intel Xeon).", "Our DFT code, r²SCAN single point with band energies, 4 runs (48 atoms): from 31 s (18 k-points, bands at 4 k-points) to 2.2 min (12 k-points, bands at 55 k-points) on 16 vCPUs, summing to 5.6 min.", "Our DFT code, HSE06 single point with band energies (48 atoms, 4 k-points, bands at 3 k-points): 1.8 h on 32 vCPUs (Intel Xeon).", "Our DFT code, r²SCAN DFPT Γ-point phonons, permittivity and Born charges with their ground state (48 atoms, 12 k-points, further k-points of its own for the field's response): 22 min on 16 vCPUs (Intel Xeon).", "pydefect, finite-size charge corrections, 18 runs: 2 to 6 s each on 4 vCPUs (AMD EPYC), summing to 58 s.", "Its runs, timed or not, include those on the perfect crystal, and any on an element, but not those behind its hull of competing phases."]}}